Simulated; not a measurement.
{"formula": "Sr3MgIrO6", "space_group": "R-3c", "property": "infrared spectrum", "method": {"name": "PBEsol+U (U = 2.5 eV on Ir), from the harmonic vibrations at Γ and the Born charges", "program": "dft", "known_error": "In our tests of r²SCAN on 200 measured infrared and Raman lines of 41 crystals, half of the frequencies were within 1.6% and nine in ten within 7%, soft ones worst, but no intensity was compared with a measurement; none of those tests was on a magnet or was in PBEsol+U."}, "notes": ["Those differ slightly, which adds to the error of any difference between the runs, and can by itself fail a check.", "By symmetry, the optical modes are 4A1g + 10Eg, seen in Raman spectra alone; 6A2u + 11Eu, seen in infrared spectra alone; and 5A1u + 6A2g, seen in neither.", "The magnetic order has less symmetry than the atoms, and the modes are averaged over its domains, so any splitting that it causes is left out.", "The lines are at their harmonic, transverse frequencies. Stability away from Γ wasn't calculated. Intensities are areas, averaged over directions and for a mole of the formula as it's written. A relative one has the largest as 100, and is null where symmetry forbids the line. Brackets give the direction of the field that is absorbed. Only the main shares of the kinetic energy are given. A line with no motion named may still stretch bonds.", "The remaining notes are on the crystal's structure and ground state.", "The ground state's two gaps alone don't show whether spin–orbit coupling has inverted the bands.", "The magnetic orders were compared without spin–orbit coupling, which is strong on Ir, and can change which is lowest.", "r²SCAN can choose the wrong magnetic order, or give one to a crystal that really has none."], "caution": "Some of these results are doubtful; see the notes after them.", "values": {"infrared_active_lines": 17, "strongest_line_cm-1": 566, "its_intensity_km_per_mol": 1879, "total_intensity_km_per_mol": 6876, "highest_polar_longitudinal_frequency_cm-1": 635, "lines": [{"frequency_cm-1": 114, "symmetry": "Eg", "relative_intensity": null, "raman_active": true, "kinetic_energy": "Sr 95%"}, {"frequency_cm-1": 116, "symmetry": "A2g", "relative_intensity": null, "raman_active": false, "kinetic_energy": "Sr 99%"}, {"frequency_cm-1": 121, "symmetry": "Eu (⊥ c)", "relative_intensity": 0, "raman_active": false, "kinetic_energy": "Sr 79%, Ir 17%"}, {"frequency_cm-1": 121, "symmetry": "A2u (∥ c)", "relative_intensity": 2, "raman_active": false, "kinetic_energy": "Sr 80%, Ir 16%"}, {"frequency_cm-1": 124, "symmetry": "Eu (⊥ c)", "relative_intensity": 0, "raman_active": false, "kinetic_energy": "Ir 57%, Sr 32%"}, {"frequency_cm-1": 124, "symmetry": "A1g", "relative_intensity": null, "raman_active": true, "kinetic_energy": "Sr 99%"}, {"frequency_cm-1": 136, "symmetry": "A2u (∥ c)", "relative_intensity": 6, "raman_active": false, "kinetic_energy": "Sr 72%, Ir 18%"}, {"frequency_cm-1": 144, "symmetry": "Eg", "relative_intensity": null, "raman_active": true, "kinetic_energy": "Sr 90%"}, {"frequency_cm-1": 153, "symmetry": "A1u", "relative_intensity": null, "raman_active": false, "kinetic_energy": "Sr 46%, Ir 46%"}, {"frequency_cm-1": 160, "symmetry": "Eu (⊥ c)", "relative_intensity": 28, "raman_active": false, "kinetic_energy": "Sr 51%, Ir 40%"}, {"frequency_cm-1": 165, "symmetry": "A2g", "relative_intensity": null, "raman_active": false, "kinetic_energy": "Sr 94%"}, {"frequency_cm-1": 170, "symmetry": "Eg", "relative_intensity": null, "raman_active": true, "kinetic_energy": "Sr 77%"}, {"frequency_cm-1": 184, "symmetry": "Eu (⊥ c)", "relative_intensity": 17, "raman_active": false, "kinetic_energy": "Sr 81%"}, {"frequency_cm-1": 190, "symmetry": "A1u", "relative_intensity": null, "raman_active": false, "kinetic_energy": "Sr 53%, Ir 38%"}, {"frequency_cm-1": 202, "symmetry": "A2g", "relative_intensity": null, "raman_active": false, "kinetic_energy": "O 98%"}, {"frequency_cm-1": 210, "symmetry": "Eg", "relative_intensity": null, "raman_active": true, "kinetic_energy": "O 81%"}, {"frequency_cm-1": 215, "symmetry": "A1g", "relative_intensity": null, "raman_active": true, "kinetic_energy": "O 100%"}, {"frequency_cm-1": 224, "symmetry": "Eg", "relative_intensity": null, "raman_active": true, "kinetic_energy": "O 81%, Sr 18%"}, {"frequency_cm-1": 249, "symmetry": "Eu (⊥ c)", "relative_intensity": 6, "raman_active": false, "kinetic_energy": "Mg 74%"}, {"frequency_cm-1": 257, "symmetry": "A2u (∥ c)", "relative_intensity": 0, "raman_active": false, "kinetic_energy": "O 98%"}, {"frequency_cm-1": 287, "symmetry": "A1u", "relative_intensity": null, "raman_active": false, "kinetic_energy": "O 99%"}, {"frequency_cm-1": 289, "symmetry": "Eg", "relative_intensity": null, "raman_active": true, "kinetic_energy": "Mg 66%, O 28%"}, {"frequency_cm-1": 300, "symmetry": "A2g", "relative_intensity": null, "raman_active": false, "kinetic_energy": "O 67%, Mg 30%"}, {"frequency_cm-1": 311, "symmetry": "Eu (⊥ c)", "relative_intensity": 4, "raman_active": false, "kinetic_energy": "O 93%"}, {"frequency_cm-1": 327, "symmetry": "Eg", "relative_intensity": null, "raman_active": true, "kinetic_energy": "O 98%"}, {"frequency_cm-1": 331, "symmetry": "Eu (⊥ c)", "relative_intensity": 25, "raman_active": false, "kinetic_energy": "O 87%"}, {"frequency_cm-1": 353, "symmetry": "A2u (∥ c)", "relative_intensity": 34, "raman_active": false, "kinetic_energy": "Mg 85%"}, {"frequency_cm-1": 366, "symmetry": "Eg", "relative_intensity": null, "raman_active": true, "kinetic_energy": "O 92%"}, {"frequency_cm-1": 367, "symmetry": "Eu (⊥ c)", "relative_intensity": 10, "raman_active": false, "kinetic_energy": "O 95%"}, {"frequency_cm-1": 374, "symmetry": "Eu (⊥ c)", "relative_intensity": 17, "raman_active": false, "kinetic_energy": "O 90%"}, {"frequency_cm-1": 377, "symmetry": "A2g", "relative_intensity": null, "raman_active": false, "kinetic_energy": "Mg 67%, O 32%"}, {"frequency_cm-1": 380, "symmetry": "A2u (∥ c)", "relative_intensity": 38, "raman_active": false, "kinetic_energy": "O 84%"}, {"frequency_cm-1": 407, "symmetry": "A1g", "relative_intensity": null, "raman_active": true, "kinetic_energy": "O 100%"}, {"frequency_cm-1": 453, "symmetry": "A1u", "relative_intensity": null, "raman_active": false, "kinetic_energy": "O 93%"}, {"frequency_cm-1": 523, "symmetry": "Eu (⊥ c)", "relative_intensity": 17, "raman_active": false, "kinetic_energy": "O 89%", "motion": "stretches Ir–O"}, {"frequency_cm-1": 530, "symmetry": "A2u (∥ c)", "relative_intensity": 60, "raman_active": false, "kinetic_energy": "O 85%", "motion": "stretches Ir–O"}, {"frequency_cm-1": 566, "symmetry": "A1u", "relative_intensity": null, "raman_active": false, "kinetic_energy": "O 91%", "motion": "stretches Ir–O"}, {"frequency_cm-1": 566, "symmetry": "Eu (⊥ c)", "relative_intensity": 100, "raman_active": false, "kinetic_energy": "O 90%", "motion": "stretches Ir–O"}, {"frequency_cm-1": 584, "symmetry": "Eg", "relative_intensity": null, "raman_active": true, "kinetic_energy": "O 100%", "motion": "stretches Ir–O"}, {"frequency_cm-1": 608, "symmetry": "A2g", "relative_intensity": null, "raman_active": false, "kinetic_energy": "O 100%", "motion": "stretches Ir–O"}, {"frequency_cm-1": 611, "symmetry": "Eg", "relative_intensity": null, "raman_active": true, "kinetic_energy": "O 99%", "motion": "stretches Ir–O"}, {"frequency_cm-1": 648, "symmetry": "A1g", "relative_intensity": null, "raman_active": true, "kinetic_energy": "O 100%", "motion": "stretches Ir–O"}]}, "structure": {"cell": {"a": 9.643, "c": 11.096}, "sites": [["Sr", "18e", 0.3649, 0, 0.25], ["Mg", "6a", 0, 0, 0.25], ["Ir", "6b", 0, 0, 0], ["O", "36f", 0.0205, 0.1718, 0.3847]], "relaxed_in": "r²SCAN", "starting_structure": "a calculated one from the Materials Project"}, "ground_state": {"method": "r²SCAN", "program": "dft", "energy_above_hull_meV_per_atom": 0, "magnetic_order": "ferromagnetic", "kind_of_order_is_decided_in_this_method": false}, "notes_on_the_results": {"notes": ["In r²SCAN the gap is under 0.3 eV, so the crystal was relaxed again in PBEsol+U, with a U of 2.5 eV on Ir. These results are for that crystal, and the structure that is given is the one from which it began. The new cell is 1.6% smaller, and its gap on the k-mesh is 0.31 eV.", "The Born charges, as means over directions and each element's atoms, are 2.68 for Sr, 1.85 for Mg, 2.75 for Ir and −2.11 for O.", "Spin–orbit coupling may invert the bands, and these values, which leave it out, could then be far off.", "The remaining notes are on the crystal's structure and ground state.", "The magnetic order is undecided, since the lowest states are too close to rank with confidence.", "A distortion to a lower symmetry strains the crystal by up to 1.1% and shifts atoms by up to 0.05 Å, which is averaged out in the structure that is given.", "Without a U, the gap in r²SCAN of a compound with moments on an open d shell can be several times too narrow."]}, "run_times": {"this_property": ["PBEsol+U single point, 8 runs (22 atoms, spin-polarised): from 10 s (16 k-points, light settings) to 27 s (32 k-points) on 4 vCPUs (AMD EPYC), summing to 2.3 min.", "PBEsol+U single point (22 atoms, 128 k-points, spin-polarised): 37 s on 16 vCPUs (Intel Xeon).", "PBEsol+U search for the lowest filling of the orbitals, 2 runs (22 atoms, 12 k-points, spin-polarised, light settings): 11 to 60 s each on 4 vCPUs (AMD EPYC).", "PBEsol+U single point, 2 runs (22 atoms, spin-polarised): 17 s (16 k-points, light settings) and 43 s (32 k-points) on 4 vCPUs (AMD EPYC).", "PBEsol+U relaxation, 2 runs (22 atoms, spin-polarised): 15 s (128 k-points, 2 steps) and 31 s (75 k-points, 8 steps) on 16 vCPUs.", "PBEsol+U single point with band energies, 2 runs (22 atoms, 128 k-points, spin-polarised): 13 s (bands at 15 k-points) and 27 s (bands at 115 k-points) on 16 vCPUs (AMD EPYC).", "PBEsol+U DFPT Γ-point phonons, permittivity and Born charges with their ground state (22 atoms, 128 k-points, 360-point k-mesh for the field's response in a reduced basis, spin-polarised): 43 min on 32 vCPUs (AMD EPYC).", "Together these used 24 vCPU-hours."]}}